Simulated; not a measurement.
{"formula": "ZrAu2Zn3", "space_group": "P6/mmm", "property": "orbital make-up of the electronic states", "method": {"name": "r²SCAN, with Löwdin's projections of the states", "program": "our DFT code", "known_error": "In our tests on 61 crystals, our DFT code and VASP agreed within 0.05 eV on a centre and 1 point on a share nine times in ten, but another choice of orbitals often changes a share by 10 to 60% of itself, and typically moves a centre by 0.1 eV, or by 0.3 for an early metal's d and 0.7 for a metal's p."}, "notes": ["Our DFT code projects the states on free atoms' orbitals, made orthogonal by Löwdin's method, and our own script averages over energy, so counts and shares are approximate.", "A shell's centre is the mean energy of the middle 80% of its filled states, over all its element's atoms, and its marks are the means around their 10% and 90% points. Its count includes its share of the bonds, so a formally empty shell has one too.", "In our tests against measurement (in arXiv:1505.05245 and arXiv:2007.11150), r²SCAN put the d states of Zn and Cd 1.6 to 3.2 eV too high.", "Energies are from the Fermi level, and states are counted down to −12 eV, or −17 for Zr 4d and Zn 3d. A shell may have gaps between its marks, so its centre is a mean and needn't be a level. Weight in a distant band can pull a mark far out, and the centre too.", "Densities of states are of both spins, and are converged to about 5%, except beside narrow peaks and in dips. Those at the Fermi level are averaged over about 0.1 eV, so beside a steep edge they take in its tail.", "These states are calculated without spin–orbit coupling, which would split Au 5d."], "caution": "Some of these results are doubtful; see the notes after them.", "structure": {"cell": {"a": 5.136, "c": 4.42}, "sites": [["Zr", "1a", 0, 0, 0], ["Au", "2c", "1/3", "2/3", 0], ["Zn", "3g", 0.5, 0, 0.5]], "relaxed_in": "r²SCAN", "starting_structure": "a calculated one from the Alexandria database"}, "values": {"filled_shells": {"Zr 4d": {"electrons_per_atom": 3.4, "centre_eV": -2.3, "lower_mark_eV": -6.8, "upper_mark_eV": -0.4}, "Au 5d": {"electrons_per_atom": 9.6, "centre_eV": -5.72, "lower_mark_eV": -7.6, "upper_mark_eV": -4.2}, "Zn 3d": {"electrons_per_atom": 10.0, "centre_eV": -7.89, "lower_mark_eV": -8.5, "upper_mark_eV": -6.9}}, "states_at_the_fermi_level_per_eV_per_atom": 0.33, "mean_states_per_eV_per_atom_in_ranges_from_the_fermi_level": {"−1.5 to 0 eV": 0.38, "−0.3 to 0 eV": 0.29, "0 to 0.3 eV": 0.37, "0 to 1.5 eV": 0.49}, "shares_at_the_fermi_level_percent": {"Zr 4d": 49, "Au 5d": 8, "Zn 3d": 1, "the rest": 42}, "states_at_the_fermi_level_per_eV_per_atom_of_its_element": {"Zr 4d": 0.96, "Au 5d": 0.078, "Zn 3d": 0.006}}, "ground_state": {"method": "r²SCAN", "program": "our DFT code", "energy_above_hull_meV_per_atom": 35, "magnetic_order": "none"}, "notes_on_the_results": {"notes": ["Within 1.5 eV of the Fermi level the density of states, per eV and atom and averaged over about 0.1 eV, is highest (0.84) at the upper end of that range. Within 1.5 eV of the Fermi level it is lowest (0.27) at −0.30 eV.", "The rest of the states lies in shells that aren't named, such as most elements' outer s, or in no orbital, as between the atoms. At the Fermi level it is so large that the named shells are a poor description. Most metals' empty p shells aren't projected on, so their neighbours' counts and shares take in part of that weight."]}, "run_times": {"this_property": ["Our DFT code, r²SCAN single point with density of states (6 atoms, 8×8×8 k-mesh, 15×15×15 k-mesh for the density of states): 25 s on 4 vCPUs (AMD EPYC)."]}}